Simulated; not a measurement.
{"formula": "Y3IrPt2In3", "space_group": "P-62m", "property": "electric field gradients and quadrupole couplings", "method": {"name": "r²SCAN", "program": "dft", "known_error": "These runs use's own PAW data, which differ from the ground state's."}, "notes": ["The gradients are for atoms at rest. Vzz is the tensor's principal value of largest size. A coupling is the size of eQVzz/h, for the isotope's tabulated quadrupole moment Q (Stone, IAEA, INDC(NDS)-0833, 2021).", "Spin–orbit coupling is left out, which can move the gradients at and beside Ir, Pt and In. In our tests it moved some heavy elements' by next to nothing, and Bi's in Bi₂Se₃ by over half.", "We haven't compared a gradient at Pt with measurement, so the known error doesn't cover it."], "caution": "Some of these results are doubtful; see the notes after them.", "structure": {"cell": {"a": 7.558, "c": 3.931}, "sites": [["Y", "3f", 0.4034, 0, 0], ["Ir", "1a", 0, 0, 0], ["Pt", "2d", "1/3", "2/3", 0.5], ["In", "3g", 0.745, 0, 0.5]], "relaxed_in": "r²SCAN", "starting_structure": "a calculated one from the Open Quantum Materials Database"}, "values": {"sites": {"Y": {"Vzz_1e21_V_per_m2": 0.68, "asymmetry": 0.43}, "Ir": {"Vzz_1e21_V_per_m2": 15.0, "asymmetry": 0.0, "Vzz_axis": "along c", "isotope": "191Ir", "quadrupole_coupling_size_MHz": 296, "highest_NQR_line_MHz": 148}, "Pt": {"Vzz_1e21_V_per_m2": 31.1, "asymmetry": 0.0}, "In": {"Vzz_1e21_V_per_m2": 2.7, "asymmetry": 0.35, "isotope": "115In", "quadrupole_coupling_size_MHz": 50.3, "highest_NQR_line_MHz": 8.3}}}, "ground_state": {"method": "r²SCAN", "program": "dft", "energy_above_hull_meV_per_atom": 0, "magnetic_order": "none"}, "notes_on_the_results": {"notes": ["By Löwdin's projections in the DFT code, Ir's d orbitals hold 8.21 electrons, and dxy + dx²−y² − (dxz + dyz)/2 − dz² is +0.06, with z along the axis of Vzz. These counts move charge from anions to cations, so they compare only between sites with like neighbours, and to about 0.03 electron. A positive imbalance makes Vzz more positive, but uneven p orbitals, which aren't counted, often outweigh it.", "The gradient at Pt is what is left of large parts that cancel.", "The gradient at Ir is less sure than the known error says.", "At Y, Pt and In, a coarser mesh of k-points may change the gradient by up to a quarter, or by 0.04 × 10²¹ V/m² where it is small."]}, "run_times": {"this_property": ["r²SCAN single point with electric field gradients (9 atoms, 2,541 k-points): 2.6 min on 4 vCPUs (Intel Xeon).", "r²SCAN single point with electric field gradients on a coarser k-mesh as a check (9 atoms, 1,296 k-points): 53 s on 4 vCPUs (Intel Xeon).", "r²SCAN single point (9 atoms, 637 k-points): 29 s on 4 vCPUs (AMD EPYC).", "Together these used 16 vCPU-minutes."]}}